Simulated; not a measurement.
{"formula": "Zr5Al3", "space_group": "I4/mcm", "property": "plasma frequency and Fermi velocity", "method": {"name": "r²SCAN", "program": "The DFT code and BoltzTraP2 26.3.1", "known_error": "In our tests on 28 metals, its plasma frequencies missed the measured ones by 13% in the median and were mostly too high, most of all in the magnets Fe and FeSn, at 1.7 and 2.6 times the measured."}, "notes": ["BoltzTraP2 interpolated the bands from 1170 irreducible k-points. The sums over the Fermi surface are at 300 K, without spin–orbit coupling. The plasma frequency is Drude's, unscreened. All electrons are taken to have one mean free path λ, which isn't calculated. Correlations that make electrons heavier are left out.", "These are the figures of the magnetic order that is given, and can change much with that order.", "The remaining notes are on the crystal's structure and ground state.", "r²SCAN can give a metal moments that are too large, or that the real one lacks, and can choose the wrong order."], "caution": "The crystal's structure or ground state is in some doubt; see the notes after the results.", "structure": {"cell": {"a": 11.116, "c": 5.368}, "sites": [["Zr", "4b", 0, 0.5, 0.25], ["Zr", "16k", 0.0783, 0.2193, 0], ["Al", "4a", 0, 0, 0.25], ["Al", "8h", 0.1636, 0.6636, 0]], "relaxed_in": "r²SCAN", "starting_structure": "a calculated one from the Materials Project"}, "values": {"plasma_frequency_eV": 2.3, "rms_fermi_velocity_1e5_m_per_s": 2.54, "resistivity_times_mean_free_path_1e-16_ohm_m2": 27.0, "lowest_plasma_frequency_eV": 1.74, "highest_plasma_frequency_eV": 3.12, "resistivity_times_mean_free_path_along_best_axis_1e-16_ohm_m2": 16.1, "resistivity_times_mean_free_path_along_worst_axis_1e-16_ohm_m2": 40.5, "spin_polarisation_of_current_percent": 14}, "ground_state": {"method": "r²SCAN", "program": "dft", "energy_above_hull_meV_per_atom": 23, "magnetic_order": "ferromagnetic", "kind_of_order_is_decided_in_this_method": false}, "notes_on_the_results": {"notes": ["The plasma frequency is 1.74 eV in the ab plane and 3.12 along c, with a root mean square of 2.30.", "The resistivity times λ is 40.5 × 10⁻¹⁶ Ω m² in the ab plane and 16.1 along c, with a harmonic mean of 27.0.", "The mean plasma frequency is 1.74 eV for the majority spin and 1.50 eV for the minority spin, which add in squares. In these sums the two spins have 0.21 and 0.45 states per eV and atom, with root-mean-square velocities of 3.42 and 2.00 × 10⁵ m/s. With one relaxation time, the current's spin polarisation is 14%, in favour of the majority spin.", "The remaining notes are on the crystal's structure and ground state.", "Learned potentials relaxed some other structures of this formula and put them higher, and DFT didn't calculate them, so one may still be lower.", "The magnetic order is undecided, since the lowest states are too close to rank with confidence."]}, "run_times": {"this_property": ["r²SCAN single point with band energies, 10 runs (16 atoms, 320 k-points, spin-polarised): from 31 s (bands at 78 k-points) to 2.1 min (bands at 585 k-points) on 16 vCPUs (AMD EPYC), summing to 12 min.", "BoltzTraP2, band interpolation and Boltzmann transport, 5 runs (16 atoms): from 5 s (18 bands, 42 irreducible k-points) to 15 s (20 bands, 1,170 irreducible k-points) on 4 vCPUs (AMD EPYC), summing to 36 s.", "Together these used 3.3 vCPU-hours."]}}